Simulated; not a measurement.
{"formula": "K4BaV2S8", "space_group": "Ibam", "property": "band gap", "method": {"name": "HSE06, without phonons or spin–orbit coupling, but for the values that name the coupling", "program": "dft", "known_error": "We have no test on such crystals, and in our tests on other compounds of early transition metals HSE06 was usually wider than the measured gap, mostly an edge of absorption, by 0.4 to 1.0 eV."}, "notes": ["HSE06's band edges were sought on its k-mesh, at points where the ground state's bands lie at or near their edges, and where its own levels pointed to a narrower gap. So a place that symmetry doesn't fix is usually taken from those bands, and is only rough.", "Coordinates of k are in the reciprocal axes of the conventional cell."], "values": {"band_gap_eV": 2.5, "gap_type": "indirect, but nearly direct", "valence_top_at": "near k = (0, 0, 0.44)", "conduction_bottom_at": "Γ", "least_direct_gap_eV": 2.53, "least_direct_gap_at": "Γ", "band_gap_with_spin_orbit_eV": 2.5}, "structure": {"cell": {"a": 8.92, "b": 18.244, "c": 9.875}, "sites": [["K", "8g", 0, 0.2497, 0.25], ["K", "8j", 0.1261, 0.4245, 0], ["Ba", "4a", 0, 0, 0.25], ["V", "8j", 0.21, 0.135, 0], ["S", "8j", 0.025, 0.8919, 0], ["S", "8j", 0.2329, 0.2512, 0], ["S", "16k", 0.1899, 0.4113, 0.3224]], "relaxed_in": "r²SCAN+rVV10", "starting_structure": "a measured one from the Crystallography Open Database"}, "ground_state": {"method": "r²SCAN+rVV10", "program": "dft", "energy_above_hull_meV_per_atom": 0, "band_gap_eV": 1.77, "magnetic_order": "none"}, "notes_on_the_results": {"notes": ["At their nearest, the two edges' k-points lie 0.28 Å⁻¹ apart.", "Spin–orbit coupling doesn't change the gap in r²SCAN on this structure, and so is taken not to change HSE06's."]}, "run_times": {"this_property": ["HSE06 single point with band energies (30 atoms, 16 k-points, bands at 5 k-points): 52 s on 32 vCPUs (AMD EPYC).", "r²SCAN single point (30 atoms, 16 k-points): 17 s on 4 vCPUs (AMD EPYC).", "r²SCAN single point (30 atoms, 48 k-points): 15 s on 16 vCPUs (AMD EPYC).", "r²SCAN single point with band energies, 3 runs (30 atoms, 16 k-points): from 12 s (bands at 19 k-points) to 21 s (bands at 47 k-points) on 16 vCPUs (AMD EPYC), summing to 46 s.", "r²SCAN+SOC single point with band energies (30 atoms, 16 k-points, with a search for the band edges over many further k-points): 64 s on 16 vCPUs (AMD EPYC).", "Together these used 62 vCPU-minutes.", "Of these, the runs added for a study of the band edges with spin–orbit coupling (methods run: r²SCAN, r²SCAN+SOC) used 34 vCPU-minutes.", "A calculation may also rest on runs that weren't added for it."]}}